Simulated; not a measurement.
{"formula": "GeNbS2", "space_group": "P6_3/mmc", "property": "band gap", "method": {"name": "HSE06, without phonons or spin–orbit coupling", "program": "dft", "known_error": "In our tests HSE06 closed several narrow gaps, of up to 0.3 eV, and an optical one of 0.75 eV. A zero can also be false where the real crystal has a lower symmetry."}, "notes": ["The calculation keeps the crystal's symmetry, so it could miss a gap that needs orbitals or charges to order, or atoms to pair."], "structure": {"cell": {"a": 3.284, "c": 16.769}, "sites": [["Ge", "2a", 0, 0, 0], ["Nb", "2c", "1/3", "2/3", 0.25], ["S", "4e", 0, 0, 0.1562]], "relaxed_in": "r²SCAN", "starting_structure": "a calculated one from the Alexandria database"}, "values": {"band_gap_eV": 0.0}, "ground_state": {"method": "r²SCAN", "program": "dft", "energy_above_hull_meV_per_atom": 134, "band_gap_eV": 0.0, "magnetic_order": "none"}, "run_times": {"this_property": ["HSE06 single point with band energies (8 atoms, 128 k-points, bands at 6 k-points): 24 s on 16 vCPUs (Intel Xeon).", "HSE06 single point (8 atoms, 128 k-points): 23 s on 16 vCPUs (Intel Xeon).", "Together these used 13 vCPU-minutes."]}}